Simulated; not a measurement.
{"formula": "Ca2Zn3Al5", "space_group": "Ibam", "property": "Bader charges", "method": {"name": "r²SCAN, with Bader's analysis of the density", "program": "our DFT code", "known_error": "In our tests on over 100 crystals, our DFT code's and VASP's mean charges of an element differed by 0.01 e in the median, and by about 0.3 e at most, in perchlorates, where our DFT code's match a calculation with all the electrons."}, "notes": ["Sites are numbered by element in the order of the structure's list, and are given only where an element's atoms differ by 0.05 e or more.", "A Bader charge is not an oxidation state: in a salt it's usually smaller, and in an alloy it also counts how the atoms share the space.", "Our own script averages the atoms' charges, and gives any maximum of the density on a bond between two like atoms of a non-metal or metalloid to those atoms.", "Electrons between the atoms, as in an electride, count as an atom's unless the density has a maximum there."], "values": {"mean_charges_e": {"Ca": 1.37, "Zn": -1.45, "Al": 0.32}, "charges_of_unlike_sites_e": {"Zn1": -0.89, "Zn2": -1.73, "Al1": 0.69, "Al2": 0.31, "Al3": 0.14}, "mean_basin_volumes_Å3": {"Ca": 14.5, "Zn": 25.6, "Al": 17.7}}, "structure": {"cell": {"a": 11.343, "b": 11.718, "c": 5.854}, "sites": [["Ca", "8j", 0.2506, 0.127, 0], ["Zn", "4a", 0, 0, 0.25], ["Zn", "8j", 0.1406, 0.3767, 0], ["Al", "4b", 0.5, 0, 0.25], ["Al", "8g", 0, 0.2533, 0.25], ["Al", "8j", 0.1394, 0.8792, 0]], "relaxed_in": "r²SCAN", "starting_structure": "a calculated one from the Alexandria database"}, "ground_state": {"method": "r²SCAN", "program": "our DFT code", "energy_above_hull_meV_per_atom": 18, "magnetic_order": "none"}, "run_times": {"this_property": ["Our DFT code, r²SCAN single point with Bader charges (20 atoms, 288 k-points): 22 s on 16 vCPUs (AMD EPYC)."]}}